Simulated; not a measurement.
{"material": "amorphous In₂O₃", "defect": "Fe in place of In", "method": "These results are calculated by density functional theory, in the hybrid HSE06 unless a key names another functional. The film is modelled by 6 periodic cells, with no surface, which were chosen from 8 for a low energy and a wide gap. First the learned potential PET-MAD-S 1.6 quenched them from the melt at about 60 K/ps, with springs to keep hot anions from pairing. r²SCAN then aged each by keeping whichever of over 100 local disturbances lowered it, and r²SCAN+rVV10 relaxed it to zero stress. Plain r²SCAN then relaxed its atoms once more. Each site is a random In atom of a cell. The film only relaxes about the defect, and isn't melted or annealed with it, so an impurity that was there during growth may be bonded otherwise. Our plane-wave PAW DFT code relaxed each charge at fixed volume and spin, first in r²SCAN (500 eV) from distorted starts and from the neighbouring charges' structures, and then in HSE06 (450 eV) from the best of those, at the k-point (¼, ¼, ¼), with Γ too for the band edges. Spin–orbit coupling and zero-point motion are left out. Charged cells have Kumagai and Oba's correction, and vertical levels that of Gake et al., both in our own code, with the film's dielectric constants from perturbation theory in r²SCAN, at Γ in one to three of its cells.", "known_error": "In our tests, mostly on vacancies, H and main-group guests in oxides and nitrides, a site's thermodynamic level in HSE06 moved by 0.05 eV in VASP at the same structures (root mean square), by 0.2 in a cell four times as large, and by 0.2 with 60% more starts, which moved a mean of six sites by 0.1. Most hardly moved, and a few by 1 eV or more. Those starts moved HSE06's vertical levels by 0.4 eV, and formation energies in both HSE06 and r²SCAN by 0.2, apart from two sites in Si₃N₄. Where we compared them, HSE06's gaps of such cells lay from about 1.5 eV under measured ones (SiO₂ and AlN) to about 1 over (Nb₂O₅), so whether a level near an edge is in a real film's gap isn't settled.", "check_against_measurements": "In HSE06, eleven vertical levels in amorphous oxides were 0.9 eV from measured absorption, photoemission and detrapping energies (root mean square), which misses our bar of 0.6, though an absorption also has the attraction that these leave out. The error in a change was 1.2 eV, against 2.1 for predicting none. HSE06's thermodynamic levels in two silicate glasses failed against redox potentials in melts: under 80% of pairs were in order, and changes were worse than predicting none. A melt compensates each charge and these cells don't, and the errors follow the defect's charge, by about 1 eV for each unit.", "definitions": "A level is the Fermi level at which two relaxed charges are equal in energy, whatever barrier lies between them. A vertical level keeps the atoms of its first charge, and has no attraction between electron and hole. Each method's edges are its own highest filled and lowest empty levels of the same cell with nothing added. They can be tail states, and they and the film's own traps can lie on the miscoordinated atoms that a fast quench leaves. U is the level at which a charge gains an electron less that at which it loses one. It is given only at sites where every carrier is on or beside the defect, and the spin on the Fe changes in both steps with no bond between anions made or broken, so its mean needn't be the difference of the mean levels. A carrier counts as spread if under about half of it lies in a sphere of 15 atoms' volume. So small a cell can't hold a shallow, hydrogen-like state. A state with no unpaired electron is spin-restricted. Each method has its own state of each charge, which is the lowest that it found, except that one with a spread carrier has to be 0.7 eV lower to count, and one with a carrier trapped elsewhere 0.5 eV. Charges that weren't tried can be lower, as the film itself can trap further carriers. A bond is any contact within 0.45 Å of the covalent radii's sum that no third atom bridges at over 80°. Formation energies have the Fermi level at the method's own valence edge, and exchange atoms with bcc Fe and tetragonal In. They leave out what the glass itself gained, where undoing the defect shows a gain. If the Fe held all the change, its formal valence would be the charge plus 3. An atom's spin or share is that in its Voronoi cell.", "charges_tried": ["+1", "0", "−1", "−2"], "site": "2 of 6", "place_angstrom": [6.13, 3.58, 0.26], "bonds_of_the_In_that_was_there_in_r2scan": "O at 2.08, O at 2.14, O at 2.14, O at 2.15, O at 2.19 Å", "the_host_cells_atoms_by_number_of_bonds_in_r2scan": {"In": {"5": 19, "6": 22, "7": 1}, "O": {"3": 18, "4": 45}}, "structure_before_relaxing_made_from_the_r2scan_host": {"lattice_angstrom": [[11.011, 0.068, -0.165], [0.068, 11.144, -0.133], [-0.165, -0.133, 11.095]], "positions_angstrom": {"In1": [7.03, -0.02, 6.07], "In2": [4.35, 1.04, 2.38], "In3": [1.5, 3.74, 6.11], "In4": [4.07, 0.59, 5.66], "In5": [9.76, 1.9, 5.85], "In6": [2.06, 3.99, 1.46], "In7": [8.96, 6.76, 9.19], "In8": [4.43, 3.68, 4.16], "In9": [1.28, 1.37, 3.25], "In10": [10.32, 9.56, 10.02], "In11": [4.22, 0.92, 9.65], "In12": [7.34, 2.62, 3.41], "In13": [8.69, 1.76, 9.04], "In14": [-0.02, 4.13, 9.11], "In15": [7.25, 8.34, 1.1], "In16": [4.7, 8.83, 3.57], "In17": [3.18, 4.11, 9.5], "In18": [10.09, 4.4, 3.82], "In19": [7.63, 0.73, 0.72], "In20": [4.25, 5.98, 6.35], "In21": [1.49, 9.85, 4.96], "In22": [9.9, 9.94, 6.85], "In23": [6.92, 6.03, 3.45], "In24": [5.56, 6.45, 9.33], "In25": [1.92, 6.56, 4.07], "In26": [0.68, 6.75, 7.15], "In27": [6.62, 7.95, 6.31], "In28": [1.81, 6.92, 10.54], "In29": [9.26, 10.92, 3.19], "In30": [5.74, 3.12, 7.5], "In31": [9.79, 3.22, 0.81], "In32": [9.64, 7.81, 4.27], "In33": [10.13, 6.5, 1.19], "In34": [7.06, 9.64, 9.37], "In35": [8.12, 4.97, 6.66], "In36": [1.24, 9.05, 1.87], "In37": [1.43, 0.95, 7.62], "In38": [1.14, 0.89, 10.77], "In39": [4.53, 5.98, 1.22], "In40": [3.15, 8.77, 7.74], "In41": [4.33, 9.76, 0.11], "O42": [5.11, 10.19, 2.05], "O43": [9.52, 5.24, 10.54], "O44": [8.65, 11.01, 9.92], "O45": [2.85, 0.16, 3.95], "O46": [2.54, 7.28, 6.13], "O47": [4.61, 4.86, 8.09], "O48": [2.59, 8.57, 3.64], "O49": [8.52, 7.2, 2.42], "O50": [8.08, 10.14, 1.71], "O51": [0.18, 7.49, 3.02], "O52": [2.35, 1.99, 9.32], "O53": [7.79, 3.33, 7.94], "O54": [5.53, 1.05, 7.16], "O55": [5.88, -0.08, 10.57], "O56": [8.72, 9.61, 4.87], "O57": [3.71, 6.19, 10.29], "O58": [3.35, 0.65, 0.51], "O59": [6.16, 1.99, 1.69], "O60": [5.39, 7.1, 4.83], "O61": [9.91, 8.45, 8.28], "O62": [7.83, 2.53, 10.87], "O63": [9.98, 5.62, 7.68], "O64": [8.27, 4.38, 2.69], "O65": [6.4, 5.63, 0.02], "O66": [8.12, 6.62, 5.2], "O67": [0.27, 2.66, 4.56], "O68": [1.69, 4.87, 7.91], "O69": [3.0, 2.7, 2.93], "O70": [0.55, 10.55, 0.57], "O71": [0.06, 2.7, 7.42], "O72": [5.48, 9.96, 5.2], "O73": [7.41, 9.51, 7.35], "O74": [1.59, 7.82, 8.71], "O75": [5.72, 7.46, 2.23], "O76": [2.99, 4.85, 5.04], "O77": [5.36, 1.8, 4.26], "O78": [8.74, 3.63, 5.21], "O79": [0.32, 10.54, 3.27], "O80": [2.81, 2.13, 6.41], "O81": [2.68, 5.85, 2.25], "O82": [4.92, 7.66, 7.63], "O83": [0.08, 0.13, 6.09], "O84": [0.31, 5.56, 5.18], "O85": [8.73, 0.65, 7.25], "O86": [5.87, 4.4, 5.75], "O87": [5.76, 8.32, 10.48], "O88": [10.94, 4.69, 1.92], "O89": [8.12, 1.07, 4.62], "O90": [10.43, 2.46, 10.0], "O91": [9.04, 1.66, 2.17], "O92": [0.21, 7.83, 0.25], "O93": [3.97, 3.93, 0.47], "O94": [3.68, 10.12, 9.2], "O95": [0.08, 8.41, 5.86], "O96": [0.82, 2.22, 1.38], "O97": [8.41, 8.28, 10.51], "O98": [1.36, 4.76, 10.62], "O99": [7.26, 6.47, 7.96], "O100": [0.39, 10.95, 8.88], "O101": [2.91, 8.42, 0.78], "O102": [5.14, 2.74, 9.5], "O103": [5.55, 4.65, 2.72], "O104": [2.72, 10.44, 6.56], "Fe105": [6.13, 3.58, 0.26]}}, "gap_in_hse06_ev": 2.09, "gap_in_r2scan_ev": 1.08, "levels": [{"charges": "+1/0", "above_valence_edge_in_hse06_ev": 1.04, "below_conduction_edge_in_hse06_ev": 1.05, "above_valence_edge_in_r2scan_ev": 0.89}, {"charges": "0/−1", "above_valence_edge_in_hse06_ev": 3.36, "below_conduction_edge_in_hse06_ev": -1.27, "notes_on_hse06": ["Here it lies above the conduction edge, so charge −1 is at best metastable."]}, {"charges": "−1/−2", "above_valence_edge_in_hse06_ev": null, "below_conduction_edge_in_hse06_ev": null, "notes_on_hse06": ["Here there is no value, as a carrier is spread over the cell at charge −2."]}], "vertical_levels": [{"from_charge": "+1", "to_charge": "0", "above_valence_edge_in_hse06_ev": 2.39, "below_conduction_edge_in_hse06_ev": -0.3, "notes_on_hse06": ["Here it lies within the conduction band."]}, {"from_charge": "0", "to_charge": "+1", "above_valence_edge_in_hse06_ev": -0.03, "below_conduction_edge_in_hse06_ev": 2.12, "notes_on_hse06": ["Here it lies within the valence band."]}, {"from_charge": "−1", "to_charge": "0", "above_valence_edge_in_hse06_ev": 2.37, "below_conduction_edge_in_hse06_ev": -0.28, "notes_on_hse06": ["Here it lies within the conduction band."]}], "u_by_charge_in_hse06_ev": {"0": 2.32}, "states_in_hse06": [{"charge": "+1", "unpaired_electrons": 4, "carriers": "on or beside the defect", "lowest_of_the_charges_tried_at_fermi_levels": "below 1.04 eV", "formation_energy_in_r2scan_ev": -0.31, "correction_included_in_hse06_ev": 0.05, "bonds_of_the_added_Fe": "O at 1.80, O at 1.83, O at 1.87, O at 1.94, O at 1.96 Å", "atoms_with_most_spin": [{"atom": "Fe105", "spin": 3.54}, {"atom": "O65", "spin": 0.14, "from_the_added_atom_angstrom": 1.8, "bonds": "Fe at 1.80, In at 2.20, In at 2.28 Å"}, {"atom": "O102", "spin": 0.14, "from_the_added_atom_angstrom": 1.9, "bonds": "Fe at 1.94, In at 2.03, In at 2.16, In at 2.46 Å"}], "unpaired_electrons_tried_in_either_method": [0, 2, 4], "starts": {"HSE06": 1, "r²SCAN": 12}, "largest_force_ev_per_angstrom": 0.041, "relaxed_positions_of_atoms_that_moved_over_0.15_angstrom": {"In7": [9.04, 6.82, 9.33], "In12": [7.23, 2.66, 3.25], "In31": [9.55, 3.47, 0.76], "In35": [8.26, 5.04, 6.8], "In39": [4.63, 5.81, 1.29], "O43": [9.37, 5.31, 10.76], "O54": [5.57, 1.08, 7.0], "O57": [3.76, 6.09, 10.4], "O59": [6.02, 2.07, 1.48], "O62": [7.55, 2.67, 10.82], "O63": [10.07, 5.66, 7.86], "O65": [6.34, 5.17, -0.08], "O77": [5.36, 1.78, 4.1], "O78": [8.87, 3.74, 5.37], "O90": [10.24, 2.58, 10.04], "O91": [8.9, 1.77, 2.03], "O93": [4.21, 3.76, 0.41], "Fe105": [5.98, 3.42, 0.07]}}, {"charge": "0", "unpaired_electrons": 5, "carriers": "on or beside the defect", "lowest_of_the_charges_tried_at_fermi_levels": "above 1.04 eV", "formation_energy_in_r2scan_ev": 0.58, "bonds_of_the_added_Fe": "O at 1.88, O at 1.92, O at 2.02, O at 2.03, O at 2.12 Å", "atoms_with_most_spin": [{"atom": "Fe105", "spin": 4.25}, {"atom": "O65", "spin": 0.21, "from_the_added_atom_angstrom": 1.9, "bonds": "Fe at 1.88, In at 2.14, In at 2.22 Å"}, {"atom": "O102", "spin": 0.14, "from_the_added_atom_angstrom": 1.9, "bonds": "Fe at 1.92, In at 2.04, In at 2.14, In at 2.50 Å"}, {"atom": "O62", "spin": 0.1, "from_the_added_atom_angstrom": 2.0, "bonds": "Fe at 2.02, In at 2.16, In at 2.17, In at 2.18 Å"}], "unpaired_electrons_tried_in_either_method": [1, 3, 5], "starts": {"HSE06": 1, "r²SCAN": 11}, "largest_force_ev_per_angstrom": 0.03, "relaxed_positions_of_atoms_that_moved_over_0.15_angstrom": {"In12": [7.26, 2.65, 3.28], "In39": [4.61, 5.81, 1.25], "O59": [6.09, 2.07, 1.55], "O65": [6.34, 5.31, -0.06], "O78": [8.88, 3.72, 5.35], "Fe105": [6.06, 3.46, 0.06]}}, {"charge": "−1", "unpaired_electrons": 4, "carriers": "on or beside the defect", "correction_included_in_hse06_ev": 0.18, "bonds_of_the_added_Fe": "O at 1.96, O at 2.09, O at 2.09, O at 2.14, O at 2.27 Å", "atoms_with_most_spin": [{"atom": "Fe105", "spin": 3.69}], "other_minima": [{"uncorrected_energy_over_this_in_hse06_ev": -0.35, "unpaired_electrons": 4, "carriers": "some away from the defect"}], "unpaired_electrons_tried_in_either_method": [0, 2, 4], "starts": {"HSE06": 2, "r²SCAN": 12}, "largest_force_ev_per_angstrom": 0.016, "relaxed_positions_of_atoms_that_moved_over_0.15_angstrom": {"In12": [7.27, 2.66, 3.27], "In39": [4.64, 5.77, 1.24], "O54": [5.6, 1.08, 7.03], "O64": [8.27, 4.45, 2.82], "O65": [6.38, 5.49, -0.03], "O78": [8.89, 3.72, 5.34], "Fe105": [6.15, 3.55, 0.1]}}, {"charge": "−2", "unpaired_electrons": 5, "carriers": "some spread over the cell", "bonds_of_the_added_Fe": "O at 1.88, O at 1.92, O at 2.01, O at 2.03, O at 2.12 Å", "atoms_with_most_spin": [{"atom": "Fe105", "spin": 4.24}, {"atom": "O65", "spin": 0.22, "from_the_added_atom_angstrom": 1.9, "bonds": "Fe at 1.88, In at 2.15, In at 2.22 Å"}, {"atom": "O102", "spin": 0.15, "from_the_added_atom_angstrom": 1.9, "bonds": "Fe at 1.92, In at 2.04, In at 2.14, In at 2.49 Å"}, {"atom": "O62", "spin": 0.11, "from_the_added_atom_angstrom": 2.0, "bonds": "Fe at 2.01, In at 2.17, In at 2.18, In at 2.18 Å"}], "other_minima": [{"uncorrected_energy_over_this_in_hse06_ev": 0.34, "unpaired_electrons": 5}], "unpaired_electrons_tried_in_either_method": [1, 3, 5], "starts": {"HSE06": 2, "r²SCAN": 12}, "largest_force_ev_per_angstrom": 0.032, "relaxed_positions_of_atoms_that_moved_over_0.15_angstrom": {"In12": [7.27, 2.66, 3.28], "In39": [4.62, 5.8, 1.25], "O59": [6.08, 2.07, 1.55], "O65": [6.34, 5.3, -0.06], "O78": [8.85, 3.71, 5.32], "Fe105": [6.05, 3.45, 0.07]}}]}